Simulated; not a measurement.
{"subject": "Segregation of H as an interstitial to the Σ3 (111)[1-10] symmetric tilt boundary of NiAl (CsCl type)", "series": ["Guests as interstitials at the Σ3 (111)[1-10] symmetric tilt boundary of NiAl (CsCl type), in which the guest changes", "H as an interstitial at the grain boundaries of NiAl (CsCl type), in which the boundary changes"], "method": "Plane-wave PAW r²SCAN, at a cutoff of 510 eV, with no spin–orbit coupling, zero-point energy or entropy. The periodic cell has 128 sites and one guest for every 0.57 nm² of the boundary, 8.1 Å from its images. Its size is fixed, and its second boundary, whose atoms are held, is 13.6 Å away. The learned potential PET-MAD proposed forms at the boundary from 49 starts. r²SCAN relaxed 4 of those forms, mostly the likeliest to be lowest. The perfect crystal, in a cell of 128 sites, was searched likewise. Throughout, the perfect crystal included, the guest is an added atom. It may prefer another sort of site, which isn't compared here. A guest beside a vacancy wasn't tried, and a large one may lie lower there. Relaxations ran to 0.015 eV/Å, looser than the program's default, on 6 k-points with a Gaussian smearing of 0.25 eV. Each energy is a single point on 35 k-points, at a smearing of 0.15 eV, with a search for lower electronic states, extrapolated to no smearing. In those the program solves a few k-points and interpolates to the rest, which isn't its default, and the search's trials take a coarser mesh. The other cells' meshes are about as dense. The other methods are such single points on r²SCAN's lowest structures, scaled to their own volume of NiAl: PBEsol (480 eV, lengths × 0.9993) and RPBE (480 eV, lengths × 1.0186). Neighbours are an element's atoms up to 1.25 times as far as its nearest. A segregation energy is a form's energy less that of the guest's lowest form in the perfect crystal, so a negative one means that the boundary binds it. Whether the guest would dissolve or precipitate isn't tested.", "known_errors": "In our tests on 6 cases in conducting compounds, twice the area moved the lowest segregation energy by 0.03 eV on average (3% of the mean size, and at most 0.05 eV), and the change in the work of separation by 0.02 eV on average (2% of the mean size, and at most 0.03 eV). Harder searches on other potentials found a form over 0.05 eV lower, in the bulk or at the boundary, in 1 of 20 random cases, and on the faces in 1 of 20. The wider cells were of NiAl, RuAl and TiN, the searches were in those, ZrN and TaN, and neither had a silicide or an antisite. An added guest in a conducting compound has many forms. ", "lab_check": "Too few measurements could be compared to pass or fail our segregation energies in conducting compounds. Against the only one, a loosely measured free energy in NiAl, r²SCAN bound the guest too strongly, by 438% of the measured size.", "clean_boundary": {"method": "r²SCAN", "crystal": "CsCl type", "sigma": 3, "disorientation_deg": 60.0, "energy_J_m2": 0.834, "excess_volume_A": 0.34, "work_of_separation_J_m2": 3.69, "roomiest_hole_radius_A": 1.94, "roomiest_hole_radius_in_the_bulk_A": 1.6, "repeat_in_coincidence_cells": 1, "found_by": "A search of 665 trials on interatomic potentials, ranked by the learned PET-MAD, varied the grains' slide, the boundary's number of atoms and its repeat, at the crystal's composition. r²SCAN relaxed the lowest candidates, and this is the lowest of those that ended soundly, or the simplest that ties with it."}, "in_the_perfect_crystal": [{"form": "interstitial", "r²SCAN": {"nearest_site_of_the_clean_cell_A": 1.43, "guest_to_neighbours_A": {"Ni": [1.57, 1.57], "Al": [2.06, 2.06, 2.06, 2.06]}, "guest_Voronoi_volume_A3": 6.7, "largest_move_of_the_host_A": 0.14, "guest_Bader_charge_e": -0.65}}], "at_the_boundary": [{"form": "interstitial, on the plane", "such_places_per_nm2": 21.12, "r²SCAN": {"nearest_site_of_the_clean_cell_A": 1.55, "guest_to_neighbours_A": {"Ni": [1.59, 1.59], "Al": [2.12, 2.12, 2.28, 2.28]}, "guest_Voronoi_volume_A3": 8.1, "largest_move_of_the_host_A": 0.11, "guest_Bader_charge_e": -0.55, "segregation_energy_eV": -0.66}}, {"form": "interstitial, 3.5 Å from the plane", "such_places_per_nm2": 42.24, "r²SCAN": {"nearest_site_of_the_clean_cell_A": 1.43, "guest_to_neighbours_A": {"Ni": [1.58, 1.59], "Al": [2.04, 2.05, 2.05, 2.13]}, "guest_Voronoi_volume_A3": 6.8, "largest_move_of_the_host_A": 0.15, "guest_Bader_charge_e": -0.63, "segregation_energy_eV": -0.08}}, {"form": "interstitial, 1.3 Å from the plane", "such_places_per_nm2": 84.48, "r²SCAN": {"nearest_site_of_the_clean_cell_A": 1.44, "guest_to_neighbours_A": {"Ni": [1.55, 1.61], "Al": [1.84, 1.86]}, "guest_Voronoi_volume_A3": 7.5, "largest_move_of_the_host_A": 0.19, "guest_Bader_charge_e": -0.69, "segregation_energy_eV": 0.0}}], "lowest_form": {"segregation_energy_eV": {"r²SCAN": -0.66, "PBEsol": -0.61, "RPBE": -0.6}, "agreement": "The methods agree on the sign. In r²SCAN, PBEsol and RPBE the boundary binds the guest. They span 0.06 eV, or 9% of the largest."}, "cohesion": {"method": "The cell is parted at the weakest cut that was found for the clean boundary (others may be as weak) by 13 Å of vacuum, with a dipole correction, and relaxed. The change in the work of separation is the guest's energy on the faces less that in its lowest form at the boundary (Rice and Wang's measure), so a positive one strengthens it and a negative one embrittles it. This is ideal brittle parting, with no plasticity, and it matters only as far as the guest gathers there. r²SCAN relaxed 3 of the potential's forms on the faces.", "lab_check": "Too few measurements could be compared to pass or fail our changes to cohesion in conducting compounds. r²SCAN had the right sign for 0 of 2 guests that mechanical tests find to strengthen NiAl's boundaries, or for 2 of 2 with the guest left where the cut finds it. No other compound was checked.", "doubts": ["Some of these results are doubtful; see the notes after them."], "with_the_guest_in_its_lowest_form_on_or_just_under_either_face": {"form": "added, 0.7 Å beyond the outermost plane of a face that ends in Al", "r²SCAN": {"guest_to_neighbours_A": {"Ni": [1.57], "Al": [1.86]}, "largest_move_of_the_host_A": 0.1, "guest_Bader_charge_e": -0.53, "change_in_work_function_eV": -0.11, "segregation_energy_eV": -1.22}, "change_in_work_of_separation_eV_per_guest": {"r²SCAN": -0.56, "PBEsol": -0.48, "RPBE": -0.53}, "at_this_coverage": {"r²SCAN": {"J_m2": -0.16, "percent_of_the_clean_work": -4.3}}, "agreement": "The methods agree on the sign. In r²SCAN, PBEsol and RPBE it lowers the work of separation of the boundary. They span 0.08 eV, or 14% of the largest."}, "with_the_guest_left_where_that_cut_finds_it": "the same form", "notes_on_the_results": {"doubts": ["So its faces are metastable, and the value of a guest that disturbs them is unsure by up to about 0.7 eV."]}}, "structure": {"about": "The lowest form at the boundary, relaxed in r²SCAN, in Å, from the guest outwards. The boundary is normal to z.", "cell": [[8.1, 0.0, 0.0], [4.05, 7.015, 0.0], [0.0, 0.0, 27.127]], "atoms": "H 0.00 0.00 0.00; Ni 0.89 -0.52 -1.21; Ni 0.89 -0.52 1.21; Al 0.91 1.92 0.00; Al -1.21 -1.75 0.00; Al -1.15 0.67 1.85; Al -1.15 0.67 -1.85; Ni 0.89 1.83 2.59; Ni 0.89 1.83 -2.59; Ni -1.14 -1.69 2.59; Ni -1.14 -1.69 -2.59; Al 2.92 -1.69 0.00; Ni -1.13 2.98 1.18; Ni -3.15 -0.51 1.19; Ni -1.13 2.98 -1.19; Ni -3.15 -0.51 -1.19; Al 2.92 0.66 1.77; Al 2.92 0.66 -1.77; Al 0.89 -2.86 1.77; Al 0.89 -2.86 -1.77; Al 0.88 -0.51 3.55; Al 0.88 -0.51 -3.55; Ni 2.90 -1.67 -2.58; Ni 2.90 -1.67 2.58; Ni 2.91 2.99 1.19; Ni 2.91 2.99 -1.19; Ni -1.15 0.66 4.34; Ni -1.15 0.66 -4.34; Al -3.17 -2.85 1.80; Al -3.17 -2.85 -1.80; Al -1.15 3.00 3.53; Al -1.15 3.00 -3.53; Al -3.17 -0.51 3.53; Al -3.17 -0.51 -3.53; Ni 2.90 0.66 4.30; Ni 2.90 0.66 -4.30; Ni 0.87 -2.85 4.30; Ni 0.87 -2.85 -4.30; Al 4.95 1.81 0.00; Al 2.90 3.00 3.54; Al 2.90 3.00 -3.54; Al 0.88 1.83 5.12; Al 0.88 1.83 -5.12; Al -1.15 -1.68 5.12; Al -1.15 -1.68 -5.12; Ni 4.92 1.83 2.59; Ni 4.92 1.83 -2.59; Ni -3.17 -2.85 4.31; Ni -3.17 -2.85 -4.31; Ni 0.87 -0.51 5.99; Ni 0.87 -0.51 -5.99; Al 2.90 -1.68 5.12; Al 2.90 -1.68 -5.12; Ni -1.15 2.99 5.98; Ni -1.15 2.99 -5.98; Ni -3.18 -0.51 5.98; Ni -3.18 -0.51 -5.98; Al -1.15 0.66 6.80; Al -1.15 0.66 -6.80; Ni 2.90 2.99 5.99; Ni 2.90 2.99 -5.99; Al 4.92 1.83 5.13; Al 4.92 1.83 -5.13; Al 2.90 0.66 6.79; Al 2.90 0.66 -6.79; Al 0.88 -2.85 6.79; Al 0.88 -2.85 -6.79; Ni 0.88 1.83 7.60; Ni 0.88 1.83 -7.60; Ni -1.15 -1.68 7.60; Ni -1.15 -1.68 -7.60; Al -3.18 -2.85 6.79; Al -3.18 -2.85 -6.79; Ni 2.90 -1.68 7.59; Ni 2.90 -1.68 -7.59; Al 0.87 -0.51 8.46; Al 0.87 -0.51 -8.46; Al -1.15 2.99 8.46; Al -1.15 2.99 -8.46; Al -3.18 -0.51 8.46; Al -3.18 -0.51 -8.46; Ni 4.92 1.83 7.60; Ni 4.92 1.83 -7.60; Ni -1.15 0.65 9.28; Ni -1.15 0.65 -9.28; Al 2.90 2.99 8.46; Al 2.90 2.99 -8.46; Ni 2.90 0.65 9.28; Ni 2.90 0.65 -9.28; Ni 0.87 -2.85 9.28; Ni 0.87 -2.85 -9.28; Ni -3.18 -2.85 9.28; Ni -3.18 -2.85 -9.28; Al 0.87 1.82 10.04; Al 0.87 1.82 -10.04; Al -1.15 -1.68 10.04; Al -1.15 -1.68 -10.04; Al 2.90 -1.68 10.04; Al 2.90 -1.68 -10.04; Ni 0.87 -0.52 10.98; Ni 0.87 -0.52 -10.98; Al 4.92 1.82 10.04; Al 4.92 1.82 -10.04; Ni -1.16 2.99 10.98; Ni -1.16 2.99 -10.98; Ni -3.18 -0.52 10.98; Ni -3.18 -0.52 -10.98; Ni 2.89 2.99 10.99; Ni 2.89 2.99 -10.99; Al -1.16 0.65 11.80; Al -1.16 0.65 -11.80; Al 2.89 0.65 11.80; Al 2.89 0.65 -11.80; Al 0.87 -2.86 11.80; Al 0.87 -2.86 -11.80; Ni 0.87 1.82 12.38; Ni 0.87 1.82 -12.38; Ni -1.16 -1.69 12.38; Ni -1.16 -1.69 -12.38; Al -3.18 -2.86 11.80; Al -3.18 -2.86 -11.80; Ni 2.89 -1.69 12.38; Ni 2.89 -1.69 -12.38; Ni 4.92 1.82 12.38; Ni 4.92 1.82 -12.38; Al 0.87 -0.52 13.56; Al -1.16 2.99 13.56; Al -3.18 -0.52 13.56; Al 2.89 2.99 13.56"}, "run_times": ["relaxations with the learned potential PET-MAD, which propose the guest's sites, 3 runs (128 atoms): 135 to 160 s each on 16 vCPUs (AMD EPYC).", "r²SCAN relaxation, 13 runs (128 to 129 atoms): 96 to 306 s each on 8 vCPUs (AMD EPYC).", "r²SCAN single point, with a search for lower electronic states, in the DFT code, 7 runs (128 to 129 atoms): 35 to 71 s each on one H200.", "r²SCAN single point, with a search for lower electronic states, in the DFT code (129 atoms): 39 s on one H100.", "PBEsol stresses of the perfect crystal, for its lattice, in the DFT code (2 atoms): 5 s on 16 vCPUs (AMD EPYC).", "PBEsol single point, with a search for lower electronic states, in the DFT code, 6 runs (128 to 129 atoms): 19 to 29 s each on one H200.", "RPBE stresses of the perfect crystal, for its lattice, in the DFT code (2 atoms): 7 s on 16 vCPUs (AMD EPYC).", "RPBE single point, with a search for lower electronic states, in the DFT code, 2 runs (128 to 129 atoms): 23 to 24 s each on one H100.", "RPBE single point, with a search for lower electronic states, in the DFT code, 4 runs (128 to 129 atoms): 19 to 29 s each on one H200."]}